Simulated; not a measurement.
{"material": "amorphous SiO₂/largely crystalline HfO₂ with an oxide layer of 50% Be and 50% Tm", "family": "dipole layers between amorphous silica and largely crystalline hafnia", "design": {"dopant": "Be", "codopant": "Tm", "share": 50}, "added_cations_1e14_per_cm2": {"Be": 3.63, "Tm": 3.63}, "method": "Learned potentials made this structure. NEP89 quenched the two films, and PET-MAD relaxed them, and then, with every mass set to 25 u, melted the middle of the stack at 5000 K, held it at 3200 K for 4.5 ps, cooled it to 1400 K in 9 ps and then to 100 K, and relaxed it. r²SCAN in our DFT code at 500 eV (PAW, Γ point, dipole correction) then relaxed it for up to 12 steps, towards 0.12 eV/Å. Atoms tagged 0 stayed where the potentials put them, and those tagged 2 moved as one body. The undoped stacks' and crystalline oxides' values were calculated beforehand in our DFT code, with the same PAW files. A threshold shift is the vacuum step of a blank, which is the same stack with a layer of HfO₂, less this stack's. The learned potential is poor for open 4f shells, so it melted Lu in place of Tm, and only the DFT relaxation tells the two apart. There Tm is trivalent, with its 4f electrons held in the core, so their levels are left out of the gap.", "check_against_measurements": "This method missed its check: for six elements, differences between mean shifts were 0.32 V off, where 0.25 was allowed and predicting no change gives 0.44. That supports a large change's direction, and not its size. The other quantities are unchecked. No measured shift was compared for Be. No measured shift was compared for Tm.", "limits": "There is no silicon channel, gate metal or fixed charge, and the layer was put at the interface by hand. The potentials have no explicit long-range electrostatics. PET-MAD's energies favour large dipoles more than r²SCAN's do, so it probably exaggerates differences between layers. The slab's free faces can set its gap. The melt's height is fixed by an assumed volume for each oxide, which the added thickness mostly repeats.", "note": "This is one small glass. Its step scatters from glass to glass by 0.6 to 1.2 V, depending on the layer, so only the mean of many is a prediction. A state's shares are as our DFT code divides it among the atoms, and another division would give other shares.", "caution": "Some of these results are doubtful; see the notes after them.", "zero_of_the_shifts": "The blank only adds HfO₂ to HfO₂, which should shift nothing, yet its vacuum step lies 0.26 ± 0.05 V from that of the stack with no layer, for an unknown cause. So the zero of these shifts is unsure by about that much, and those from the blank were mostly more negative than the measured ones. This layer's mean shift is negative from the blank and positive from the stack with no layer, so the calculation doesn't show which way it moves a threshold.", "threshold_shift_of_all_cells_V": {"mean": -0.06, "standard_error": 0.083, "cells": 127, "mean_from_the_stack_with_no_layer": 0.203}, "r2SCAN": {"vacuum_step_hafnia_less_silica_eV": -0.607, "slab_gap_eV": 4.473, "highest_filled_state_shares": {"O": 0.95, "Si": 0.0, "Hf": 0.04, "Be": 0.0, "Tm": 0.0}, "lowest_empty_state_shares": {"O": 0.4, "Si": 0.0, "Hf": 0.6, "Be": 0.0, "Tm": 0.0}, "threshold_shift_V": -1.393, "largest_force_left_eV_per_angstrom": 0.083, "dopants": {"Be": {"effective_coordination_number": 2.9, "oxygen_bond_angstrom": 1.553, "share_of_its_oxygens_on_Si": 0.4, "share_of_its_oxygens_on_Hf": 0.6}, "Tm": {"effective_coordination_number": 5.31, "oxygen_bond_angstrom": 2.205, "share_of_its_oxygens_on_Si": 0.4, "share_of_its_oxygens_on_Hf": 0.65}}, "Si_O_Si_bridges": 43, "oxygens_on_one_Si": 10, "O_O_bonds": 0}, "HSE06_on_that_structure": {"vacuum_step_hafnia_less_silica_eV": -0.696, "slab_gap_eV": 5.543}, "structure_from_the_learned_potentials": {"cell_angstrom": [10.5, 10.5, 28.0], "elements": "O O O O Si O O Si O O O Si O O Si O O Si O O O O O O O O O O Si O Si O Si O O Si O Si O O O O Si O Si O O Si O O Si Si Si O O Si O O O O O Si Si O Si Si O Si Si Si O O O O O O O O O O O Hf Hf O Hf Hf O O O O O O O O O O O O O Hf O Hf O Hf O O O Hf O O O O Hf O O O O O Hf O Hf O Hf Hf Hf Hf Hf Hf Hf Hf O O O Hf Hf O O Hf O O O Hf O Hf O O O O O Be Be O O O O Tm Tm Tm Be Be Tm O", "tags": "101111010100111100110011010010011000100010010101010101110000000101001001112111112221212111222121222222121211122211112212112111112122122222221112111111111111111111", "positions_angstrom": [[0.839, 1.523, 10.149], [8.316, 8.392, 5.413], [3.73, 6.114, 12.653], [3.212, 8.007, 10.991], [0.244, 0.66, 14.466], [7.888, 6.556, 14.331], [6.318, 6.711, 5.234], [3.898, 2.032, 11.577], [1.421, 1.264, 5.488], [4.032, 1.335, 10.113], [6.534, 1.057, 5.913], [5.37, 5.598, 5.926], [5.584, 9.599, 10.346], [4.171, 5.722, 9.894], [9.614, 7.588, 10.57], [0.029, 2.795, 12.14], [9.181, 1.003, 5.554], [1.27, 0.757, 8.785], [6.556, 1.49, 9.981], [7.574, 0.335, 12.222], [0.269, 9.429, 5.689], [5.67, 9.144, 5.721], [9.127, 7.576, 12.15], [2.902, 7.527, 8.555], [2.613, 5.385, 7.529], [5.218, 4.374, 14.257], [7.86, 4.992, 8.09], [8.038, 2.604, 7.271], [4.23, 6.732, 11.227], [3.978, 0.631, 5.689], [2.709, 4.539, 6.145], [9.081, 6.252, 9.9], [2.141, 8.272, 9.781], [3.137, 3.019, 6.442], [5.168, 0.045, 7.986], [8.206, 8.943, 8.313], [1.643, 9.772, 9.435], [0.126, 0.5, 6.072], [1.202, 4.577, 5.553], [2.591, 0.856, 7.858], [3.546, 3.564, 11.82], [9.595, 8.329, 7.735], [6.825, 8.054, 5.996], [5.793, 6.972, 11.576], [2.78, 1.459, 6.357], [2.519, 1.349, 12.222], [8.992, 4.563, 5.751], [9.216, 6.416, 13.408], [10.44, 6.802, 5.76], [7.771, 2.928, 11.906], [10.389, 5.257, 6.233], [0.951, 1.406, 11.774], [3.793, 6.082, 8.37], [5.363, 1.797, 12.351], [9.415, 3.771, 10.025], [6.868, 1.591, 11.594], [3.939, 5.173, 5.257], [8.042, 10.459, 7.748], [7.034, 8.044, 7.625], [0.086, 0.824, 7.684], [4.993, 6.322, 7.327], [9.786, 8.22, 6.119], [7.77, 4.099, 6.741], [8.535, 8.757, 9.94], [9.235, 4.966, 8.96], [5.325, 0.449, 9.557], [6.305, 4.276, 6.082], [5.329, 0.082, 6.363], [9.176, 3.657, 11.621], [7.97, 1.132, 6.636], [10.423, 5.112, 7.868], [0.69, 7.671, 10.341], [4.641, 5.405, 17.059], [9.746, 3.572, 19.118], [5.675, 7.121, 22.712], [1.234, 4.545, 13.621], [4.419, 3.697, 19.097], [6.077, 8.645, 13.609], [4.575, 0.178, 19.191], [4.398, 8.989, 17.168], [8.438, 1.87, 20.949], [1.718, 8.866, 22.338], [4.304, 0.118, 21.238], [9.354, 8.86, 17.256], [9.551, 3.62, 21.238], [5.948, 5.416, 18.556], [5.716, 5.364, 20.756], [3.136, 2.775, 15.01], [9.78, 0.072, 19.18], [6.984, 0.277, 18.375], [8.117, 7.116, 22.764], [2.865, 0.117, 22.762], [3.189, 5.368, 20.95], [9.595, 1.805, 17.232], [0.424, 7.119, 22.71], [1.499, 0.173, 17.906], [5.675, 3.617, 22.713], [0.467, 8.866, 20.753], [2.866, 3.617, 22.766], [1.717, 5.367, 22.338], [8.116, 0.117, 22.762], [6.97, 8.866, 22.339], [4.42, 7.4, 15.228], [1.718, 1.865, 22.338], [6.924, 9.229, 16.3], [0.466, 5.368, 20.752], [10.447, 6.586, 14.426], [0.328, 8.908, 18.556], [4.516, 7.16, 19.013], [3.188, 1.869, 20.949], [8.44, 8.867, 20.949], [8.437, 5.368, 20.948], [3.248, 3.939, 17.057], [6.999, 7.258, 18.342], [1.728, 0.211, 15.206], [0.322, 0.337, 12.814], [8.116, 3.619, 22.765], [5.716, 1.859, 20.756], [3.429, 7.124, 17.061], [0.465, 1.858, 20.754], [5.24, 9.252, 15.257], [7.009, 3.469, 18.778], [6.968, 1.866, 22.34], [5.82, 8.993, 18.581], [3.271, 4.402, 13.635], [0.473, 5.216, 18.608], [0.474, 1.745, 18.639], [8.386, 3.536, 17.342], [4.303, 3.619, 21.242], [5.63, 1.87, 18.654], [2.866, 7.117, 22.763], [5.716, 8.865, 20.755], [1.73, 8.385, 17.042], [9.554, 0.118, 21.237], [6.968, 5.367, 22.34], [3.188, 8.867, 20.948], [0.425, 3.619, 22.708], [4.303, 7.119, 21.239], [5.676, 0.118, 22.711], [0.424, 0.118, 22.71], [1.619, 3.287, 18.02], [8.39, 0.145, 16.804], [10.12, 7.04, 19.059], [9.554, 7.118, 21.236], [0.21, 2.252, 14.652], [2.487, 5.45, 15.543], [7.318, 2.077, 16.201], [9.762, 5.164, 17.002], [9.207, 4.99, 12.536], [3.002, 1.2, 14.974], [1.129, 5.635, 14.732], [2.262, 5.767, 18.083], [4.649, 2.413, 16.972], [4.396, 0.525, 14.867], [9.494, 10.429, 15.108], [6.939, 8.897, 11.732], [5.739, 6.454, 13.786], [8.396, 6.93, 16.639], [1.836, 9.908, 16.615], [0.436, 3.3, 13.654], [5.543, 2.411, 15.036], [7.208, 5.129, 16.883]]}, "structure_after_r2SCAN": {"cell_angstrom": [10.5, 10.5, 28.0], "elements": "O O O O Si O O Si O O O Si O O Si O O Si O O O O O O O O O O Si O Si O Si O O Si O Si O O O O Si O Si O O Si O O Si Si Si O O Si O O O O O Si Si O Si Si O Si Si Si O O O O O O O O O O O Hf Hf O Hf Hf O O O O O O O O O O O O O Hf O Hf O Hf O O O Hf O O O O Hf O O O O O Hf O Hf O Hf Hf Hf Hf Hf Hf Hf Hf O O O Hf Hf O O Hf O O O Hf O Hf O O O O O Be Be O O O O Tm Tm Tm Be Be Tm O", "tags": "101111010100111100110011010010011000100010010101010101110000000101001001112111112221212111222121222222121211122211112212112111112122122222221112111111111111111111", "positions_angstrom": [[0.849, 1.559, 10.11], [8.316, 8.392, 5.413], [3.754, 6.115, 12.56], [3.252, 8.048, 10.945], [0.154, 0.588, 14.332], [7.918, 6.493, 14.236], [6.318, 6.711, 5.234], [3.827, 2.049, 11.524], [1.421, 1.264, 5.488], [3.996, 1.316, 10.085], [6.534, 1.057, 5.913], [5.37, 5.598, 5.926], [5.628, 9.641, 10.343], [4.185, 5.723, 9.875], [9.644, 7.6, 10.532], [0.004, 2.785, 12.086], [9.181, 1.003, 5.554], [1.27, 0.757, 8.785], [6.517, 1.558, 9.923], [7.518, 0.42, 12.184], [0.269, 9.429, 5.689], [5.67, 9.144, 5.721], [9.145, 7.6, 12.102], [2.907, 7.533, 8.528], [2.613, 5.385, 7.529], [5.179, 4.325, 14.115], [7.86, 4.992, 8.09], [8.038, 2.604, 7.271], [4.264, 6.767, 11.172], [3.978, 0.631, 5.689], [2.709, 4.539, 6.145], [9.094, 6.269, 9.87], [2.157, 8.281, 9.758], [3.137, 3.019, 6.442], [5.168, 0.045, 7.986], [8.206, 8.943, 8.313], [1.624, 9.772, 9.424], [0.126, 0.5, 6.072], [1.202, 4.577, 5.553], [2.591, 0.856, 7.858], [3.406, 3.566, 11.709], [9.595, 8.329, 7.735], [6.825, 8.054, 5.996], [5.829, 7.01, 11.494], [2.78, 1.459, 6.357], [2.485, 1.306, 12.194], [8.992, 4.563, 5.751], [9.241, 6.424, 13.324], [10.44, 6.802, 5.76], [7.741, 2.993, 11.849], [10.389, 5.257, 6.233], [0.921, 1.396, 11.727], [3.793, 6.082, 8.37], [5.32, 1.892, 12.278], [9.416, 3.754, 9.985], [6.826, 1.669, 11.531], [3.939, 5.173, 5.257], [8.042, 10.459, 7.748], [7.034, 8.044, 7.625], [0.086, 0.824, 7.684], [4.993, 6.322, 7.327], [9.786, 8.22, 6.119], [7.77, 4.099, 6.741], [8.573, 8.781, 9.924], [9.235, 4.966, 8.96], [5.316, 0.47, 9.548], [6.305, 4.276, 6.082], [5.329, 0.082, 6.363], [9.177, 3.664, 11.58], [7.97, 1.132, 6.636], [10.423, 5.112, 7.868], [0.721, 7.657, 10.318], [4.615, 5.341, 16.811], [9.651, 3.516, 18.832], [5.566, 7.062, 22.396], [1.163, 4.538, 13.542], [4.287, 3.616, 18.798], [6.214, 8.578, 13.586], [4.5, 0.144, 18.865], [4.194, 8.96, 16.903], [8.328, 1.811, 20.633], [1.608, 8.808, 22.022], [4.195, 0.059, 20.922], [9.279, 8.789, 16.97], [9.442, 3.561, 20.922], [5.929, 5.444, 18.289], [5.606, 5.305, 20.44], [3.103, 2.698, 14.707], [9.654, 0.01, 18.818], [6.98, 0.22, 18.333], [8.008, 7.057, 22.448], [2.756, 0.058, 22.446], [3.079, 5.309, 20.634], [9.53, 1.791, 16.952], [0.315, 7.06, 22.394], [1.43, 0.09, 17.659], [5.566, 3.558, 22.397], [0.358, 8.807, 20.437], [2.756, 3.558, 22.45], [1.608, 5.308, 22.022], [8.007, 0.058, 22.446], [6.86, 8.807, 22.023], [4.397, 7.34, 15.011], [1.608, 1.806, 22.022], [6.704, 9.37, 16.254], [0.356, 5.309, 20.436], [10.459, 6.645, 14.337], [0.249, 8.824, 18.261], [4.453, 7.121, 18.713], [3.079, 1.81, 20.633], [8.33, 8.808, 20.633], [8.328, 5.31, 20.632], [3.268, 3.846, 16.992], [6.944, 7.234, 18.073], [1.662, 0.125, 14.993], [0.234, 0.285, 12.668], [8.007, 3.56, 22.449], [5.606, 1.8, 20.44], [3.341, 7.034, 16.793], [0.356, 1.8, 20.438], [5.13, 9.221, 15.067], [6.916, 3.48, 18.574], [6.859, 1.807, 22.024], [5.704, 8.976, 18.271], [3.215, 4.427, 13.551], [0.432, 5.121, 18.319], [0.41, 1.675, 18.342], [8.304, 3.483, 17.14], [4.193, 3.56, 20.926], [5.649, 1.798, 18.346], [2.756, 7.058, 22.447], [5.607, 8.806, 20.439], [1.628, 8.289, 16.787], [9.445, 0.059, 20.921], [6.859, 5.308, 22.024], [3.079, 8.808, 20.632], [0.316, 3.56, 22.392], [4.194, 7.06, 20.923], [5.566, 0.06, 22.395], [0.315, 0.059, 22.394], [1.529, 3.236, 17.776], [8.346, 0.093, 16.746], [9.988, 6.942, 18.683], [9.444, 7.059, 20.92], [0.189, 2.18, 14.534], [2.459, 5.483, 15.381], [7.127, 1.995, 16.189], [9.779, 5.016, 16.679], [9.23, 5.016, 12.449], [2.913, 1.128, 14.647], [1.089, 5.638, 14.631], [2.235, 5.698, 17.912], [4.529, 2.261, 16.728], [4.302, 0.446, 14.526], [9.367, 10.409, 14.949], [7.014, 8.925, 11.723], [5.774, 6.389, 13.686], [8.492, 6.806, 16.472], [1.832, 9.815, 16.388], [0.422, 3.269, 13.598], [5.451, 2.32, 14.798], [7.197, 5.096, 16.652]]}, "notes_on_the_results": {"known_limit": "Where our DFT code holds a lanthanide's 4f shell in the core, it uses pslibrary's PAW files with an added f projector. That projector was set by agreement with VASP, so a repeat in VASP isn't wholly independent. "}, "run_times": ["melt and quench of 2 cells with the learned potential PET-MAD, 64 runs (162 atoms): 2,083 to 5,245 s each on 4 vCPUs (AMD EPYC, Intel Xeon).", "r²SCAN relaxation in our DFT code, 128 runs (162 atoms): 116 to 1,040 s each on 16 vCPUs (AMD EPYC, Intel Xeon).", "HSE06 single point in our DFT code, 4 runs (162 atoms): 441 to 1,067 s each on 16 vCPUs (AMD EPYC, Intel Xeon)."]}